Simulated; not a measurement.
{"formula": "Y3Al5O12", "space_group": "Ia-3d", "property": "an insulator's quasiparticle gap, as photoemission measures it", "method": {"name": "G₀W₀, starting from the crystal as relaxed in r²SCAN", "program": "dft", "settings": {"start": "r²SCAN"}, "as_run": ["G₀W₀ from r²SCAN, by the DFT code, on the structure that r²SCAN relaxed in the DFT code, with the screening's full dependence on frequency and without spin–orbit coupling or phonons."], "by_quantity": ["band gap, least direct gap: G₀W₀ from r²SCAN"], "in_general": "One step of many-body perturbation theory corrects a starting functional's band edges for screened exchange and correlation. Excitons, phonons and spin–orbit coupling, which usually lower absorption edges, are left out. Started from r²SCAN it averaged 0.1 eV above 24 simple solids' measured gaps, and started from HSE06 0.3, scattering by 0.2. From r²SCAN, shallow filled d levels left gaps too narrow, by 1.4 eV in CuCl and 0.5 in ZnO, probably partly because our basis is incomplete. The DFT code calculates the quasiparticle levels. Our own scripts extrapolate them in plane waves and k-points, interpolate the corrections onto the crystal's denser bands, and for heavy atoms may estimate spin–orbit coupling from its effect in r²SCAN."}, "notes": ["G₀W₀ from r²SCAN, by the DFT code, on the structure that r²SCAN relaxed in the DFT code, with the screening's full dependence on frequency and without spin–orbit coupling or phonons."], "structure": {"cell": {"a": 12.01}, "sites": [["Y", "24c", 0.125, 0, 0.25], ["Al", "16a", 0, 0, 0], ["Al", "24d", 0.375, 0, 0.25], ["O", "96h", 0.0307, 0.0504, 0.6489]], "relaxed_in": "r²SCAN", "starting_structure": "a measured one from the Crystallography Open Database"}, "values": {"band_gap_by_G₀W₀_from_r²SCAN_in_eV": 7.42, "least_direct_gap_by_G₀W₀_from_r²SCAN_in_eV": 7.42, "excess_of_the_least_direct_gap_over_the_band_gap_by_G₀W₀_from_r²SCAN_in_eV": 0}, "notes_on_the_results": {"notes": ["Band gap by G₀W₀: 7.42 eV, direct, at Γ.", "In r²SCAN, G₀W₀'s two edge states lie 5.10 eV apart. With bare exact exchange in place of r²SCAN's exchange and correlation they would lie 15.3 eV apart, so screening takes back 7.9 eV. The quasiparticles' weights Z are 0.80 at the top and 0.85 at the bottom.", "Convergence: 8 k-points, with the screening and the empty bands cut off at 100 eV, give an unconverged 6.87 eV. Extrapolating the mesh, from 2 and 8 points, changes that by 0.00 eV. Extrapolating the basis, by runs with harder PAW files and cutoffs of up to 260 eV on a coarser mesh, and by a remainder that is fitted to higher cutoffs in small cells, changes it by +0.54 eV. The numerical error is about ±0.11 eV, mostly from the basis.", "Spin–orbit coupling changes r²SCAN's gap by under 0.02 eV."], "on_the_method": {"caveats": ["The numerical error is about ±0.11 eV, mostly from the basis."], "uncertainty_of_the_calculation": {"band gap": "0.11 eV"}}}, "run_times": {"this_calculation": ["G₀W₀@r²SCAN quasiparticle energies with their ground state, 3 runs (80 atoms): from 26 s (1 k-point, 2,207 bands, 100 eV screening cutoff) to 85 s (2 k-points, 2,207 bands, 100 eV screening cutoff) on 16 vCPUs, summing to 2.6 min.", "G₀W₀@r²SCAN quasiparticle energies with their ground state, 3 runs (80 atoms): from 76 s (1 k-point, 4,489 bands, 165 eV screening cutoff) to 5.2 min (1 k-point, 8,567 bands, 260 eV screening cutoff) on 60 vCPUs (AMD EPYC), summing to 7.8 min.", "r²SCAN+SOC single point with band energies (80 atoms, 3×3×3 k-mesh, with a search for the band edges over many further k-points): 48 s on 16 vCPUs (AMD EPYC).", "Together these used 8.7 vCPU-hours."]}}